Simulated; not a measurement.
{"formula": "AgCrZrS4", "space_group": "P2/m", "property": "Bader charges", "method": {"name": "r²SCAN, with Bader's analysis of the density", "program": "our DFT code", "known_error": "In our tests on over 100 crystals, our DFT code's and VASP's mean charges of an element differed by 0.01 e in the median, and by about 0.3 e at most, in perchlorates, where our DFT code's match a calculation with all the electrons."}, "notes": ["Sites are numbered by element in the order of the structure's list, and are given only where an element's atoms differ by 0.05 e or more.", "A Bader charge is not an oxidation state: in a salt it's usually smaller, and in an alloy it also counts how the atoms share the space.", "Our own script averages the atoms' charges, and gives any maximum of the density on a bond between two like atoms of a non-metal or metalloid to those atoms.", "The remaining notes are on the crystal's structure and ground state.", "r²SCAN can choose the wrong magnetic order, or give one to a crystal that really has none."], "caution": "The crystal's structure or ground state is in some doubt; see the notes after the results.", "values": {"mean_charges_e": {"Ag": 0.54, "Cr": 1.4, "Zr": 2.18, "S": -1.03}, "charges_of_unlike_sites_e": {"Ag1": 0.57, "Ag2": 0.51, "S1": -1.06, "S2": -1.06, "S3": -1.02, "S4": -0.98}, "mean_basin_volumes_Å3": {"Ag": 18.7, "Cr": 9.9, "Zr": 12.1, "S": 25.5}}, "structure": {"cell": {"a": 6.148, "b": 3.624, "c": 12.825, "beta": 87.83}, "sites": [["Ag", "1a", 0, 0, 0], ["Ag", "1h", 0.5, 0.5, 0.5], ["Cr", "2m", 0.0293, 0, 0.7457], ["Zr", "2n", 0.5124, 0.5, 0.7536], ["S", "2m", 0.2932, 0, 0.3596], ["S", "2m", 0.3368, 0, 0.8664], ["S", "2n", 0.1329, 0.5, 0.1473], ["S", "2n", 0.1836, 0.5, 0.6392]], "relaxed_in": "r²SCAN", "starting_structure": "a calculated one from the Materials Project"}, "ground_state": {"method": "r²SCAN", "program": "our DFT code", "energy_above_hull_meV_per_atom": 33, "magnetic_order": "antiferromagnetic"}, "notes_on_the_results": {"notes": ["The remaining notes are on the crystal's structure and ground state.", "Another structure of this formula, one from the Materials Project in space group Imma, lies 27 meV per atom below the crystal.", "Without a U, the gap in r²SCAN of a compound with moments on an open d shell can be several times too narrow."]}, "run_times": {"this_property": ["Our DFT code, r²SCAN single point with Bader charges (28 atoms, 72 k-points, spin-polarised): 47 s on 16 vCPUs (AMD EPYC)."]}}